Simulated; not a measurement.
{"formula": "La6Al2Ge", "space_group": "P-62m", "property": "magnetic ground state among collinear orders", "method": {"name": "r²SCAN", "program": "dft", "known_error": "On metals with no moment on V to Ni or in an f shell in our tests, it told rightly whether a magnet has a net moment or is an antiferromagnet in 4 of 7, gave moments to 7 of 18 that have no magnetic order, and made weak magnets' moments several times too large. Its competing phases and elements may have used any of our builds. Put on one zero, their energies agreed within 0.13 meV per atom in nine of ten, but about one magnetic run in fifty ended in another state."}, "notes": ["The moments are spins alone, and a site's is that within a sphere whose radius is about 0.4 of its atom's shortest bond.", "A label such as La1 counts that element's sites, in the structure's order.", "The polarisation is averaged over about 0.1 eV.", "r²SCAN can give a metal moments that are too large, or that the real one lacks, and can choose the wrong order."], "caution": "Some of these results are doubtful; see the notes after them.", "structure": {"cell": {"a": 8.525, "c": 4.542}, "sites": [["La", "3f", 0.2602, 0, 0], ["La", "3g", 0.6004, 0, 0.5], ["Al", "2c", "1/3", "2/3", 0], ["Ge", "1b", 0, 0, 0.5]], "relaxed_in": "r²SCAN", "starting_structure": "a calculated one from the Alexandria database"}, "values": {"magnetic_order": "ferromagnetic", "kind_of_order_is_decided_in_this_method": true, "net_moment_μB_per_formula_unit": 3.97, "magnetisation_T": 0.16, "site_moments_μB": {"La1": 0.27, "La2": 0.32, "Al": -0.11, "Ge": -0.04}, "spin_polarisation_at_fermi_level_percent": 67, "list_of_orders": [{"order": "parallel spins", "energy_meV_per_magnetic_atom": 0}, {"order": "spins opposed in all of the La2–La2 pairs at 4.54 Å (0.2 μB on only half of the La)", "energy_meV_per_magnetic_atom": 12.3}, {"order": "spins opposed in none of the La2–La2 pairs at 4.54 Å and 2/3 of the La1–La1 pairs at 5.54 Å (0.2 μB on only 2/3 of the La)", "energy_meV_per_magnetic_atom": 16.2}]}, "ground_state": {"method": "r²SCAN", "program": "dft", "energy_above_hull_meV_per_atom": 40}, "notes_on_the_results": {"notes": ["By their coarse meshes of k-points, the list's energies can be several meV off.", "This is the lowest state found from seven collinear starts. The list's distances and energies, per La, are from rougher runs with fewer k-points, on the structure relaxed from parallel spins. With the two compared states relaxed and with the full k-points, the best other state lies 8.9 meV per La higher. The list leaves out further states, from +23 up."]}}